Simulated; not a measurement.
{"material": "amorphous SiO₂/largely crystalline HfO₂ with an oxide layer of Sn, at 3.6×10¹⁴ cations/cm²", "family": "thinner and thicker dipole layers between amorphous silica and largely crystalline hafnia", "design": {"dopant": "Sn", "codopant": null, "share": 50, "cations": 4}, "added_cations_1e14_per_cm2": {"Sn": 3.63}, "method": "Learned potentials made this structure. NEP89 quenched the two films, and PET-MAD relaxed them, and then, with every mass set to 25 u, melted the middle of the stack at 5000 K, held it at 3200 K for 4.5 ps, cooled it to 1400 K in 9 ps and then to 100 K, and relaxed it. r²SCAN at 500 eV (PAW, Γ point, dipole correction) then relaxed it for up to 12 steps, towards 0.12 eV/Å. Atoms tagged 0 stayed where the potentials put them, and those tagged 2 moved as one body. The undoped stacks' and crystalline oxides' values were calculated beforehand in the DFT code, with the same PAW files. A threshold shift is the vacuum step of a blank, which is the same stack with a layer of HfO₂, less this stack's. The blank's layer has as many cations as this one. What HSE06 adds to the blank is taken from a blank with eight. No cell was tested for whether bonds still join the silica to the hafnia.", "check_against_measurements": "At this dose the method failed its check. With La, Al and Y, mean shifts from the blank were 0.165 V off, where predicting no shift gives 0.166, though the three came out in the measured order. From the stack with no layer, which wasn't the check's zero, they were 0.05 V off. The measured values were interpolated or scaled from other doses, and the other elements and quantities are unchecked at this one. No measured shift was compared for Sn.", "limits": "There is no silicon channel, gate metal or fixed charge, and the layer was put at the interface by hand. The potentials have no explicit long-range electrostatics. PET-MAD's energies favour large dipoles more than r²SCAN's do, so it probably exaggerates differences between layers. The slab's free faces can set its gap. The melt's height is fixed by an assumed volume for each oxide, which the added thickness mostly repeats.", "note": "This is one small glass. Its step scatters from glass to glass by 0.6 to 1.2 V, depending on the layer, so only the mean of many is a prediction. A state's shares are as the DFT code divides it among the atoms, and another division would give other shares.", "zero_of_the_shifts": "The blank only adds HfO₂ to HfO₂, which should shift nothing, yet its vacuum step lies 0.21 ± 0.05 V from that of the stack with no layer, for an unknown cause. So the zero of these shifts is unsure by about that much, and those from the blank were mostly more negative than the measured ones. This layer's mean shift is negative from the blank and positive from the stack with no layer, so the calculation doesn't show which way it moves a threshold.", "threshold_shift_of_all_cells_V": {"mean": -0.082, "standard_error": 0.066, "cells": 118, "mean_from_the_stack_with_no_layer": 0.111}, "r2SCAN": {"vacuum_step_hafnia_less_silica_eV": -1.746, "slab_gap_eV": 3.771, "highest_filled_state_shares": {"Si": 0.0, "O": 0.97, "Hf": 0.02, "Sn": 0.01}, "lowest_empty_state_shares": {"Si": 0.05, "O": 0.57, "Hf": 0.13, "Sn": 0.26}, "threshold_shift_V": 1.079, "largest_force_left_eV_per_angstrom": 0.075, "dopants": {"Sn": {"effective_coordination_number": 5.14, "oxygen_bond_angstrom": 2.028, "share_of_its_oxygens_on_Si": 0.38, "share_of_its_oxygens_on_Hf": 0.67}}, "Si_O_Si_bridges": 40, "oxygens_on_one_Si": 16, "O_O_bonds": 0}, "structure_from_the_learned_potentials": {"cell_angstrom": [10.5, 10.5, 28.0], "elements": "Si O Si O O O O O O Si O O Si O O O Si O O O Si O O O Si O O O O O Si O Si Si Si Si Si Si O O O O O Si Si O O O Si O O Si O Si Si O O Si O Si O O O O Si O O O O O Si O O O O Hf O O O O Hf O O Hf O Hf Hf O O O O O Hf O Hf O Hf O Hf Hf Hf O Hf O Hf O Hf O Hf O O Hf O O Hf O Hf O O O O O O Hf Hf Hf Hf O O O O Hf O O O O O O O O O Hf O O O Sn Sn O O O O O O Sn O Sn", "tags": "110101100111101110000000111110101111000111001001001010011001101110010001122221121222121211112112111212122211222112112211121112211222222211112212111111111111", "positions_angstrom": [[8.678, 6.864, 11.343], [7.292, 1.94, 14.962], [9.562, 9.841, 6.539], [2.49, 1.171, 16.832], [8.583, 8.67, 5.931], [7.302, 7.329, 10.609], [8.631, 7.288, 12.905], [3.155, 3.699, 8.094], [9.185, 4.072, 5.834], [4.606, 4.062, 10.661], [0.983, 9.416, 12.091], [2.202, 8.161, 10.135], [6.512, 8.331, 9.602], [2.905, 9.26, 7.826], [3.75, 10.35, 10.24], [5.259, 3.211, 9.453], [3.42, 8.989, 9.378], [1.441, 1.63, 7.529], [7.373, 2.01, 6.013], [2.531, 6.176, 7.544], [7.741, 3.559, 6.465], [5.068, 5.57, 7.823], [2.299, 7.861, 5.603], [6.284, 1.317, 8.285], [1.882, 2.908, 11.396], [1.389, 2.922, 9.851], [5.48, 7.06, 14.182], [3.532, 3.106, 11.453], [5.935, 1.476, 12.591], [8.574, 0.166, 7.556], [2.25, 1.535, 15.218], [7.752, 3.458, 8.12], [5.247, 8.694, 14.24], [6.722, 2.665, 9.084], [7.523, 4.037, 11.464], [6.591, 2.574, 13.605], [7.122, 0.737, 7.028], [2.515, 6.272, 5.926], [0.587, 4.054, 7.549], [4.465, 9.143, 12.865], [7.844, 3.347, 12.888], [3.738, 5.302, 10.008], [2.121, 0.061, 5.625], [1.067, 1.28, 5.96], [0.874, 0.256, 13.001], [4.037, 5.784, 5.449], [10.129, 0.573, 5.626], [10.075, 7.511, 10.733], [3.575, 5.255, 8.378], [0.416, 9.106, 7.05], [5.941, 4.579, 11.455], [7.108, 8.424, 6.63], [9.38, 3.492, 16.96], [5.492, 5.781, 6.263], [1.964, 9.177, 6.5], [1.282, 4.194, 12.169], [4.87, 8.144, 9.35], [1.657, 3.068, 8.266], [7.347, 8.009, 8.189], [1.498, 5.444, 13.171], [6.629, 9.78, 10.365], [6.373, 9.893, 6.47], [2.855, 5.3, 14.039], [8.588, 5.225, 11.192], [1.059, 8.0, 11.302], [0.985, 2.749, 5.251], [1.237, 5.369, 5.378], [7.588, 2.76, 10.447], [6.233, 7.219, 5.997], [6.572, 4.59, 5.937], [0.334, 4.105, 5.948], [9.847, 0.272, 13.601], [8.761, 0.797, 16.722], [2.297, 8.085, 20.928], [0.534, 3.152, 22.743], [4.046, 6.971, 21.215], [5.791, 5.565, 20.729], [0.452, 0.901, 18.942], [5.042, 4.657, 16.554], [7.55, 0.345, 22.68], [3.871, 8.024, 17.36], [4.042, 3.156, 22.742], [0.54, 0.343, 22.686], [4.039, 1.72, 21.217], [10.284, 5.818, 16.996], [0.546, 6.969, 21.222], [9.353, 5.008, 18.625], [7.538, 3.154, 22.739], [0.218, 5.333, 14.254], [7.7, 6.604, 18.986], [0.899, 2.42, 15.046], [0.476, 7.937, 15.282], [9.288, 4.304, 22.316], [2.14, 3.957, 16.997], [5.676, 5.43, 18.516], [2.284, 0.308, 20.731], [9.154, 0.019, 18.568], [8.475, 8.751, 15.623], [7.626, 2.51, 17.065], [2.288, 4.303, 22.316], [2.349, 0.259, 18.608], [5.79, 2.836, 20.921], [2.201, 5.248, 18.676], [4.038, 5.595, 22.683], [0.536, 1.718, 21.214], [4.052, 8.404, 22.743], [7.65, 7.766, 17.275], [0.668, 6.763, 19.127], [5.791, 4.305, 22.31], [7.545, 8.404, 22.741], [5.796, 8.088, 20.92], [8.293, 0.013, 14.807], [0.525, 4.139, 19.11], [9.289, 5.564, 20.736], [4.724, 5.316, 14.684], [5.724, 7.111, 17.295], [9.299, 9.556, 22.312], [9.299, 8.086, 20.928], [3.928, 1.539, 19.091], [4.234, 9.575, 18.586], [4.004, 6.71, 19.116], [0.55, 8.401, 22.749], [5.666, 1.822, 17.202], [5.713, 0.395, 18.669], [0.474, 4.104, 15.936], [7.541, 1.72, 21.21], [5.798, 9.553, 22.312], [7.33, 4.131, 18.329], [1.983, 9.058, 17.686], [5.793, 0.312, 20.729], [7.537, 5.597, 22.688], [7.546, 6.971, 21.216], [4.042, 0.345, 22.685], [2.287, 2.832, 20.931], [9.294, 0.311, 20.725], [2.282, 5.56, 20.733], [2.001, 0.278, 14.214], [6.558, 9.684, 14.205], [4.041, 4.154, 18.773], [7.123, 9.561, 18.185], [0.54, 5.593, 22.693], [2.297, 9.554, 22.317], [7.628, 1.486, 18.994], [9.288, 2.838, 20.923], [1.311, 1.551, 12.077], [9.342, 7.015, 14.692], [0.662, 7.655, 17.236], [4.379, 8.871, 15.617], [9.544, 8.652, 18.008], [7.991, 6.269, 15.929], [3.593, 2.445, 15.101], [2.464, 6.586, 17.047], [5.615, 3.784, 13.984], [5.22, 10.42, 11.597], [1.471, 6.836, 12.366], [3.931, 2.925, 17.084]]}, "structure_after_r2SCAN": {"cell_angstrom": [10.5, 10.5, 28.0], "elements": "Si O Si O O O O O O Si O O Si O O O Si O O O Si O O O Si O O O O O Si O Si Si Si Si Si Si O O O O O Si Si O O O Si O O Si O Si Si O O Si O Si O O O O Si O O O O O Si O O O O Hf O O O O Hf O O Hf O Hf Hf O O O O O Hf O Hf O Hf O Hf Hf Hf O Hf O Hf O Hf O Hf O O Hf O O Hf O Hf O O O O O O Hf Hf Hf Hf O O O O Hf O O O O O O O O O Hf O O O Sn Sn O O O O O O Sn O Sn", "tags": "110101100111101110000000111110101111000111001001001010011001101110010001122221121222121211112112111212122211222112112211121112211222222211112212111111111111", "positions_angstrom": [[8.649, 6.759, 11.233], [7.168, 1.734, 14.837], [9.562, 9.841, 6.539], [2.337, 0.969, 16.689], [8.583, 8.67, 5.931], [7.252, 7.197, 10.538], [8.629, 7.242, 12.775], [3.155, 3.699, 8.094], [9.185, 4.072, 5.834], [4.575, 4.032, 10.638], [0.857, 9.296, 11.924], [2.182, 8.044, 10.058], [6.479, 8.254, 9.58], [2.905, 9.26, 7.826], [3.71, 10.27, 10.23], [5.255, 3.237, 9.413], [3.395, 8.922, 9.357], [1.441, 1.63, 7.529], [7.373, 2.01, 6.013], [2.531, 6.176, 7.544], [7.741, 3.559, 6.465], [5.068, 5.57, 7.823], [2.299, 7.861, 5.603], [6.284, 1.317, 8.285], [1.868, 2.799, 11.356], [1.357, 2.87, 9.827], [5.444, 6.932, 14.046], [3.509, 3.044, 11.395], [5.835, 1.412, 12.457], [8.574, 0.166, 7.556], [2.127, 1.301, 15.065], [7.752, 3.458, 8.12], [5.152, 8.552, 14.112], [6.709, 2.664, 9.068], [7.473, 3.97, 11.456], [6.484, 2.45, 13.516], [7.122, 0.737, 7.028], [2.515, 6.272, 5.926], [0.587, 4.054, 7.549], [4.298, 8.999, 12.784], [7.756, 3.271, 12.886], [3.717, 5.29, 10.009], [2.121, 0.061, 5.625], [1.067, 1.28, 5.96], [0.78, 0.11, 12.86], [4.037, 5.784, 5.449], [10.129, 0.573, 5.626], [10.04, 7.36, 10.58], [3.575, 5.255, 8.378], [0.416, 9.106, 7.05], [5.903, 4.539, 11.456], [7.108, 8.424, 6.63], [9.231, 3.265, 16.784], [5.492, 5.781, 6.263], [1.964, 9.177, 6.5], [1.239, 4.067, 12.126], [4.844, 8.079, 9.315], [1.657, 3.068, 8.266], [7.347, 8.009, 8.189], [1.436, 5.343, 13.082], [6.605, 9.675, 10.385], [6.373, 9.893, 6.47], [2.799, 5.214, 13.95], [8.565, 5.121, 11.171], [1.001, 7.872, 11.177], [0.985, 2.749, 5.251], [1.237, 5.369, 5.378], [7.549, 2.699, 10.443], [6.233, 7.219, 5.997], [6.572, 4.59, 5.937], [0.334, 4.105, 5.948], [9.741, 0.148, 13.441], [8.648, 0.561, 16.558], [2.147, 7.782, 20.762], [0.384, 2.849, 22.578], [3.896, 6.668, 21.049], [5.641, 5.262, 20.563], [0.301, 0.637, 18.785], [4.928, 4.411, 16.418], [7.4, 0.042, 22.514], [3.76, 7.798, 17.223], [3.892, 2.853, 22.576], [0.39, 0.04, 22.52], [3.889, 1.417, 21.051], [10.205, 5.571, 16.852], [0.396, 6.666, 21.056], [9.211, 4.752, 18.453], [7.387, 2.851, 22.573], [0.133, 5.197, 14.131], [7.547, 6.343, 18.812], [0.799, 2.213, 14.865], [0.346, 7.775, 15.172], [9.138, 4.001, 22.151], [1.996, 3.742, 16.801], [5.534, 5.163, 18.36], [2.134, 0.005, 20.566], [9.014, -0.239, 18.394], [8.289, 8.549, 15.446], [7.492, 2.262, 16.919], [2.138, 4.0, 22.151], [2.206, 0.022, 18.448], [5.639, 2.533, 20.756], [2.048, 4.994, 18.496], [3.888, 5.292, 22.517], [0.386, 1.415, 21.049], [3.902, 8.1, 22.577], [7.495, 7.526, 17.108], [0.531, 6.508, 18.972], [5.641, 4.002, 22.145], [7.395, 8.101, 22.575], [5.646, 7.785, 20.754], [8.194, -0.176, 14.629], [0.378, 3.882, 18.932], [9.139, 5.261, 20.57], [4.663, 5.21, 14.587], [5.582, 6.822, 17.104], [9.149, 9.253, 22.146], [9.149, 7.783, 20.762], [3.793, 1.278, 18.938], [4.087, 9.328, 18.458], [3.874, 6.451, 18.95], [0.4, 8.098, 22.583], [5.522, 1.588, 17.039], [5.565, 0.151, 18.5], [0.319, 3.876, 15.749], [7.391, 1.417, 21.045], [5.648, 9.25, 22.146], [7.185, 3.864, 18.191], [1.854, 8.829, 17.532], [5.643, 0.008, 20.563], [7.387, 5.294, 22.523], [7.395, 6.668, 21.05], [3.892, 0.042, 22.519], [2.137, 2.529, 20.766], [9.144, 0.008, 20.559], [2.132, 5.257, 20.567], [1.859, 0.024, 14.106], [6.452, 9.559, 13.953], [3.884, 3.89, 18.6], [6.957, 9.319, 17.964], [0.39, 5.29, 22.528], [2.147, 9.251, 22.151], [7.483, 1.212, 18.833], [9.138, 2.535, 20.757], [1.314, 1.42, 12.007], [9.239, 6.846, 14.562], [0.542, 7.422, 17.101], [4.359, 8.723, 15.534], [9.393, 8.392, 17.85], [7.913, 6.027, 15.777], [3.49, 2.173, 14.931], [2.353, 6.374, 16.89], [5.484, 3.63, 13.916], [5.166, 10.281, 11.588], [1.396, 6.728, 12.273], [3.794, 2.697, 16.889]]}, "run_times": ["melt and quench of 2 cells with the learned potential PET-MAD, 64 runs (156 atoms): 2,024 to 5,084 s each on 4 vCPUs (AMD EPYC, Intel Xeon).", "r²SCAN relaxation, 128 runs (156 atoms): 91 to 918 s each on 16 vCPUs (AMD EPYC, Intel Xeon).", "HSE06 single point, 4 runs (156 atoms): 401 to 711 s each on 16 vCPUs (AMD EPYC, Intel Xeon)."]}